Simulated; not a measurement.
{"formula": "GdBrF2", "space_group": "R-3m", "property": "magnetic ground state among collinear orders", "method": {"name": "r²SCAN+rVV10", "program": "dft", "known_error": "On compounds whose moments are Gd's in our tests, it told rightly whether a magnet has a net moment or is an antiferromagnet in 74 of 88, and gave a net moment to 14 of the 68 antiferromagnets. Its competing phases and elements may have used any of our builds. Put on one zero, their energies agreed within 0.13 meV per atom in nine of ten, but about one magnetic run in fifty ended in another state."}, "notes": ["The moments are spins alone, and a site's is that within a sphere whose radius is about 0.4 of its atom's shortest bond.", "The gap of a halide in r²SCAN+rVV10 is typically 25 to 35% too narrow, by our tests."], "caution": "Some of these results are doubtful; see the notes after them.", "structure": {"cell": {"a": 3.989, "c": 31.385}, "sites": [["Gd", "6c", 0, 0, 0.1125], ["Br", "6c", 0, 0, 0.2833], ["F", "6c", 0, 0, 0.1856], ["F", "6c", 0, 0, 0.4511]], "relaxed_in": "r²SCAN+rVV10", "starting_structure": "a calculated one, made by putting other elements into a structure from the Materials Project or the Crystallography Open Database and relaxing it with the learned potential PET-OMat"}, "values": {"magnetic_order": "ferromagnetic", "kind_of_order_is_decided_in_this_method": false, "net_moment_μB_per_formula_unit": 7.0, "magnetisation_T": 1.13, "site_moments_μB": {"Gd": 6.88}, "list_of_orders": [{"order": "spins opposed in none of the Gd–Gd pairs at 3.99 Å, none at 4.11 Å and all at 7.06 Å", "energy_meV_per_magnetic_atom": 0.0}, {"order": "parallel spins", "energy_meV_per_magnetic_atom": 0}, {"order": "spins opposed in none of the Gd–Gd pairs at 3.99 Å, all at 4.11 Å and all at 7.06 Å", "energy_meV_per_magnetic_atom": 0.4}, {"order": "spins opposed in none of the Gd–Gd pairs at 3.99 Å, all at 4.11 Å and none at 7.06 Å", "energy_meV_per_magnetic_atom": 0.4}]}, "ground_state": {"method": "r²SCAN+rVV10", "program": "dft", "energy_above_hull_meV_per_atom": 0}, "notes_on_the_results": {"notes": ["By their coarse meshes of k-points, the list's energies can be several meV off.", "The lowest orders that were compared lie within 1 meV per magnetic atom of each other, so in this method the crystal would order only below about 10 K, if at all, unless other pairs of spins couple more strongly.", "The magnetic order is undecided, since the lowest states are too close to rank with confidence. One of them has opposed spins and no net moment, and the values are for another.", "This is the lowest state found from eight collinear starts. The list's distances and energies, per Gd, are from rougher runs with fewer k-points, on the structure relaxed from parallel spins. With the full k-points, and relaxed only where that promised a gain, the best other state lies within 0.1 meV per Gd of it. In the rougher runs, an opposed order at +0.8 meV per Gd has a gap in r²SCAN+rVV10 that is 0.07 eV wider than parallel spins'. The list leaves out further states, from +0.6 up."]}}